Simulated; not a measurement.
{"material": "HfO2 with N on 3.12% of the anion sites and compensating vacancies on 1.56% of the O sites, as a (111) film at -2% biaxial strain", "wanted": "its permittivity, stiffness and piezoelectric constants", "series": ["Fluorite oxides with 2 N on anion sites and 1 anion vacancy, in a cell of 32 formula units, as a (111) film at -2% strain: the host changes", "HfO2 with 2 N on anion sites and 1 anion vacancy, in a cell of 32 formula units, as a (111) film: the strain changes"], "method": "Plane-wave PAW DFT in our DFT code, at 0 K, in a neutral periodic cell of 32 formula units, Hf32O61N2, with a smooth cutoff centred at 570 eV (510 in HSE06). Structures were searched with the learned potential PET-MAD, and relaxed on the forces of r²SCAN+rVV10. Vacancies and guest anions are on the lowest sites that a search of each stress-free phase found. The search for the tetragonal phase leans against forms in which Hf and Zr lose their eighth bond, so such a form can lie lower. The film is a bulk cell with no surfaces, whose plane is held at this strain from the same composition's stress-free polar phase (positive is tensile). It can stretch and shear out of that plane. The other phases are clamped to that plane, each in the lowest of the orientations that fit it best. One that wasn't found may last in an orientation that fits less well. Values in r²SCAN, PBEsol and LDA are each relaxed again in that functional, on its own lattice. Gaps are between the last filled and the first empty level on four k-points that include Γ, after a search for lower electronic states, and HSE06's are on the r²SCAN+rVV10 structures. Optical permittivities and Born charges are by perturbation theory, on k-points that our DFT code refines. The ions' harmonic response, the stiffness and the Berry phases are by finite differences on the k-point (¼, ¼, ¼).", "definitions": "Permittivities are relative and at fixed strain, stiffnesses are at fixed field, and piezoelectric constants are the proper ones. All are those of one domain, with no part from moving walls, hopping defects or a change of phase. Axes 1, 2 and 3 are x, y and z, which lie along or near each cell's a, b and c. In the polar phase a is the long axis, and c points along the polarisation as counted from the fluorite structure. The tetragonal phase has a cell like the fluorite's, and its fourfold axis is that of its largest shift, which is usually a. d33f is along the normal of the film, with the plane across it clamped. A mean is a third of the trace. Stiffnesses are the slopes of the stress in the strained state, and C13 is that of σ3. The effective polar frequency is that at which one vibration with all the Born charges' strength would give the ions' part of the permittivity. The shifts are means along axis 3, for a field or a strain along it, and linearity is tested only there. Coordinations are Hoppe's effective ones.", "known_errors": ["Mean errors of r²SCAN+rVV10 against measurements at room temperature, with marks that were set beforehand: monoclinic and polar fluorites' static permittivity, 17% on 4 values (mark 25%); bulk yttria-stabilised zirconia's static permittivity, 21% on 4 values (mark 20%) and 44% on 1 change with doping, which misses; doped tetragonal and cubic films' static permittivity, 41% on 6 values (mark 25%), which misses; yttria-stabilised zirconia's optical permittivity, 9% on 1 value (mark 10%).", "For HfO2 and its alloys alone, the sizes were off by these amounts: static permittivity −31 to +145% (8 values).", "For ZrO2 and its alloys alone, the sizes were off by these amounts: static permittivity −11 to +27% (6 values); optical permittivity +9% (1 value).", "Laboratories differ by up to about half on these permittivities. Stiffnesses, piezoelectric constants, strained films and uncompensated vacancies weren't checked against measurements.", "Against denser k-meshes, in one or two doped cells, the semilocal permittivities, stiffnesses and e33 moved by 0.2% at most, and the shears' e by under 2%, but the one k-point splits tetragonal HfO2's two equal principal values by up to 6%.", "In 16 polar cells VASP, along our DFT code's patterns of shifts, differed on average by 2.9% in the ions' part of ε33, 3.7% in e33 and 0.6% in C33.", "In 3 doped hafnias, the standard deviation between two or three quasi-random arrangements was 0 to 2% in the monoclinic phase's mean static permittivity, 1 to 5% in the polar one's, 18 to 39% in the tetragonal one's and 7 to 43% in e33.", "In 5 doped zirconias, the standard deviation between two or three quasi-random arrangements was 0 to 1% in the monoclinic phase's mean static permittivity, 1 to 10% in the polar one's, 2 to 7% in the tetragonal one's and 3 to 32% in e33."], "doubts": ["Some of these results are doubtful; see the notes after them."], "phases": {"polar orthorhombic (Pca2₁)": {"mean_static_permittivity": {"r²SCAN+rVV10": 20.0, "r²SCAN": 20.5, "PBEsol": 21.2, "LDA": 20.3}, "static_permittivity_normal_to_the_film": {"r²SCAN+rVV10": 21.3, "r²SCAN": 21.9, "PBEsol": 22.6, "LDA": 21.5}, "static_permittivity_11_22_33": {"r²SCAN+rVV10": [18.0, 20.8, 21.2], "r²SCAN": [18.4, 21.5, 21.7], "PBEsol": [19.1, 22.5, 22.1], "LDA": [18.3, 21.5, 21.1]}, "mean_optical_permittivity": {"r²SCAN+rVV10": 4.82, "r²SCAN": 4.79, "PBEsol": 5.23, "LDA": 5.26}, "e33_C_per_m2": {"r²SCAN+rVV10": -1.39, "r²SCAN": -1.22, "PBEsol": -1.34, "LDA": -1.52}, "e31_C_per_m2": {"r²SCAN+rVV10": -1.02, "r²SCAN": -1.18, "PBEsol": -1.01, "LDA": -0.82}, "e32_C_per_m2": {"r²SCAN+rVV10": -1.37, "r²SCAN": -1.34, "PBEsol": -1.33, "LDA": -1.33}, "e15_C_per_m2": {"r²SCAN+rVV10": -0.08, "r²SCAN": -0.11, "PBEsol": -0.08, "LDA": -0.03}, "e24_C_per_m2": {"r²SCAN+rVV10": 0.68, "r²SCAN": 0.68, "PBEsol": 0.72, "LDA": 0.74}, "d33f_pm_per_V": {"r²SCAN+rVV10": -2.18, "r²SCAN": -2.41, "PBEsol": -2.21, "LDA": -1.87}, "C11_C22_C33_GPa": {"r²SCAN+rVV10": [451, 428, 426], "r²SCAN": [435, 427, 430], "PBEsol": [430, 407, 407], "LDA": [462, 427, 421]}, "C23_C13_C12_GPa": {"r²SCAN+rVV10": [150, 145, 187], "r²SCAN": [149, 138, 178], "PBEsol": [146, 143, 180], "LDA": [155, 159, 200]}, "C44_C55_C66_GPa": {"r²SCAN+rVV10": [95, 101, 138], "r²SCAN": [93, 96, 133], "PBEsol": [88, 94, 129], "LDA": [92, 102, 139]}, "gap_eV": {"r²SCAN+rVV10": 3.85, "r²SCAN": 3.92, "PBEsol": 3.46, "LDA": 3.43, "HSE06": 4.85}, "lattice_constants_A": {"r²SCAN+rVV10": [5.19, 4.984, 5.033], "r²SCAN": [5.205, 4.996, 5.048], "PBEsol": [5.188, 4.984, 5.031], "LDA": [5.143, 4.944, 4.987]}, "what_explains_them_in_r²SCAN+rVV10": {"angles_deg": [88.4, 88.5, 88.5], "volume_per_cation_site_A3": 32.51, "density_g_per_cm3": 10.718, "by_element": {"Hf": {"coordination": 6.7, "bond_A": 2.118, "bader_charge_e": 2.71, "mean_born_charge_e": 5.16, "shift_against_O_pm_per_MV_per_cm": 0.67, "shift_against_O_pm_per_percent_of_strain": -1.05}, "O": {"coordination": 3.4, "bond_A": 2.117, "bader_charge_e": -1.36, "mean_born_charge_e": -2.61}, "N": {"coordination": 3.9, "bond_A": 2.111, "bader_charge_e": -1.73, "mean_born_charge_e": -3.05, "shift_against_O_pm_per_MV_per_cm": 0.36, "shift_against_O_pm_per_percent_of_strain": -0.94}}, "mean_stress_in_the_plane_GPa": -8.2, "anions'_mean_polar_shift_A": 0.282, "vacancies'_and_guest_anions'_sites": [{"what": "N", "bonded_sites": ["Hf", "Hf", "Hf", "Hf"], "nearest_vacancy_A": 4.1}, {"what": "anion vacancy", "bonded_sites": ["Hf", "Hf", "Hf"]}, {"what": "N", "bonded_sites": ["Hf", "Hf", "Hf", "Hf"], "nearest_vacancy_A": 2.5}], "effective_polar_frequency_per_cm": 325, "ions'_part_of_the_permittivity_33": {"linear": 16.5, "between fields of ±1 MV/cm": 16.5}, "with_the_ions_clamped": {"e33_C_per_m2": 0.6, "C33_GPa": 479}, "ions'_part_of_e33_C_per_m2": {"linear": -1.99, "between strains of ±0.5%": -1.99}}}, "tetragonal (P4₂/nmc)": {"orientation": "It has its fourfold axis at about 55° to the film's normal.", "mean_static_permittivity": {"r²SCAN+rVV10": 31.8, "r²SCAN": 39.2, "PBEsol": 42.2, "LDA": 34.3}, "static_permittivity_normal_to_the_film": {"r²SCAN+rVV10": 33.1, "r²SCAN": 45.5, "PBEsol": 46.4, "LDA": 37.9}, "static_permittivity's_principal_values": {"r²SCAN+rVV10": [20.0, 34.5, 40.9], "r²SCAN": [18.9, 36.6, 62.2], "PBEsol": [20.7, 37.1, 68.7], "LDA": [20.1, 35.7, 47.1]}, "mean_optical_permittivity": {"r²SCAN+rVV10": 4.8, "r²SCAN": 4.75, "PBEsol": 5.19, "LDA": 5.26}, "gap_eV": {"r²SCAN+rVV10": 4.26, "r²SCAN": 4.24, "PBEsol": 3.77, "LDA": 3.78, "HSE06": 5.29}, "lattice_constants_A": {"r²SCAN+rVV10": [5.181, 5.069, 5.059], "r²SCAN": [5.214, 5.09, 5.074], "PBEsol": [5.185, 5.076, 5.06], "LDA": [5.111, 5.02, 5.016]}, "share_of_Hf_and_Zr_with_eight_bonds_of_those_that_vacancies_allow": {"r²SCAN+rVV10": 0.5, "r²SCAN": 0.29, "PBEsol": 0.39, "LDA": 0.64}, "what_explains_them_in_r²SCAN+rVV10": {"angles_deg": [87.2, 88.3, 87.7], "volume_per_cation_site_A3": 33.14, "density_g_per_cm3": 10.516, "by_element": {"Hf": {"coordination": 6.5, "bond_A": 2.129, "bader_charge_e": 2.72, "mean_born_charge_e": 5.18, "shift_against_O_pm_per_MV_per_cm": 1.37}, "O": {"coordination": 3.3, "bond_A": 2.13, "bader_charge_e": -1.37, "mean_born_charge_e": -2.61}, "N": {"coordination": 3.8, "bond_A": 2.144, "bader_charge_e": -1.8, "mean_born_charge_e": -3.23, "shift_against_O_pm_per_MV_per_cm": 0.85}}, "mean_stress_in_the_plane_GPa": -0.9, "anions'_mean_tetragonal_shift_along_a_b_c_A": [0.28, 0.01, 0.01], "vacancies'_and_guest_anions'_sites": [{"what": "N", "bonded_sites": ["Hf", "Hf", "Hf", "Hf"], "nearest_vacancy_A": 5.1}, {"what": "anion vacancy", "bonded_sites": ["Hf", "Hf", "Hf", "Hf"]}, {"what": "N", "bonded_sites": ["Hf", "Hf", "Hf", "Hf"], "nearest_vacancy_A": 2.6}], "effective_polar_frequency_per_cm": 241, "ions'_part_of_the_permittivity_33": {"linear": 32.2, "between fields of ±1 MV/cm": 32.6}}}, "monoclinic (P2₁/c)": {"orientation": "It has its long axis (when stress-free) at about 55° to the film's normal, its twofold axis at about 55° to the film's normal and the normal within its acute angle.", "mean_static_permittivity": {"r²SCAN+rVV10": 20.1, "r²SCAN": 20.5, "PBEsol": 20.8, "LDA": 19.9}, "static_permittivity_normal_to_the_film": {"r²SCAN+rVV10": 20.5, "r²SCAN": 21.0, "PBEsol": 21.4, "LDA": 20.4}, "static_permittivity's_principal_values": {"r²SCAN+rVV10": [14.9, 20.1, 25.3], "r²SCAN": [14.9, 20.5, 26.1], "PBEsol": [15.5, 20.8, 26.2], "LDA": [15.2, 19.9, 24.5]}, "mean_optical_permittivity": {"r²SCAN+rVV10": 4.65, "r²SCAN": 4.63, "PBEsol": 5.04, "LDA": 5.07}, "gap_eV": {"r²SCAN+rVV10": 3.83, "r²SCAN": 3.87, "PBEsol": 3.4, "LDA": 3.38, "HSE06": 4.83}, "lattice_constants_A": {"r²SCAN+rVV10": [5.028, 5.136, 5.328], "r²SCAN": [5.041, 5.148, 5.346], "PBEsol": [5.029, 5.136, 5.328], "LDA": [4.987, 5.095, 5.278]}, "what_explains_them_in_r²SCAN+rVV10": {"angles_deg": [83.8, 87.0, 88.7], "volume_per_cation_site_A3": 34.14, "density_g_per_cm3": 10.207, "by_element": {"Hf": {"coordination": 6.4, "bond_A": 2.111, "bader_charge_e": 2.71, "mean_born_charge_e": 5.14, "shift_against_O_pm_per_MV_per_cm": 0.45}, "N": {"coordination": 3.6, "bond_A": 2.121, "bader_charge_e": -1.75, "mean_born_charge_e": -3.09, "shift_against_O_pm_per_MV_per_cm": 0.09}, "O": {"coordination": 3.3, "bond_A": 2.113, "bader_charge_e": -1.36, "mean_born_charge_e": -2.59}}, "mean_stress_in_the_plane_GPa": -3.6, "vacancies'_and_guest_anions'_sites": [{"what": "N", "bonded_sites": ["Hf", "Hf", "Hf", "Hf"], "nearest_vacancy_A": 3.9}, {"what": "N", "bonded_sites": ["Hf", "Hf", "Hf", "Hf"], "nearest_vacancy_A": 2.6}, {"what": "anion vacancy", "bonded_sites": ["Hf", "Hf", "Hf"]}], "effective_polar_frequency_per_cm": 317, "ions'_part_of_the_permittivity_33": {"linear": 11.5, "between fields of ±1 MV/cm": 11.5}}}}, "changes": {"from": "HfO2 with N on 3.12% of the anion sites and compensating vacancies on 1.56% of the O sites, as a (111) film at 0% biaxial strain", "the polar phase's static permittivity normal to the film": {"r²SCAN+rVV10": 0.5, "r²SCAN": 0.5, "PBEsol": 0.5, "LDA": 0.5, "methods_agree_on_the_sign": "yes"}, "the polar phase's e33, in C/m²": {"r²SCAN+rVV10": -0.26, "r²SCAN": -0.2, "PBEsol": -0.26, "LDA": -0.32, "methods_agree_on_the_sign": "yes"}, "the polar phase's d33 with its plane clamped, in pm/V": {"r²SCAN+rVV10": -0.77, "r²SCAN": -0.8, "PBEsol": -0.82, "LDA": -0.77, "methods_agree_on_the_sign": "yes"}, "the tetragonal phase's static permittivity normal to the film, with its fourfold axis at about 55° to the film's normal": {"r²SCAN+rVV10": -0.3, "r²SCAN": 11.1, "PBEsol": 12.7, "LDA": 5.5, "methods_agree_on_the_sign": "too close to tell", "note": "In at least one method the other case's tetragonal cell is far from its pure phase."}, "the monoclinic phase's static permittivity normal to the film, with its long axis (when stress-free) at about 55° to the film's normal, its twofold axis at about 55° to the film's normal and the normal within its acute angle": {"r²SCAN+rVV10": -1.0, "r²SCAN": -1.1, "PBEsol": -0.9, "LDA": -0.5, "methods_agree_on_the_sign": "yes", "note": "In at least one method the other case's monoclinic cell is far from its pure phase."}}, "r²SCAN+rVV10_structure_of_the_polar_phase": {"cell_A": [[10.379, 0.128, 0.141], [0.133, 9.967, 0.141], [0.133, 0.128, 10.064]], "fractional_positions": {"Hf": "0.9857 0.9923 0.0011; 0.9843 0.9915 0.4989; 0.0187 0.7593 0.7526; 0.0174 0.7585 0.2515; 0.9835 0.4924 0.0006; 0.9816 0.4915 0.4982; 0.0122 0.2545 0.7498; 0.0180 0.2565 0.2476; 0.7654 0.9898 0.7497; 0.7663 0.9881 0.2496; 0.7316 0.7593 0.0018; 0.7322 0.7617 0.5006; 0.7650 0.4907 0.7512; 0.7666 0.4891 0.2516; 0.7345 0.2575 0.9991; 0.7315 0.2594 0.5032; 0.4844 0.9948 0.0009; 0.4868 0.9935 0.4994; 0.5273 0.7778 0.7395; 0.5162 0.7574 0.2515; 0.4882 0.4822 0.0141; 0.4831 0.4904 0.5001; 0.5120 0.2666 0.7543; 0.5185 0.2552 0.2565; 0.2670 0.9896 0.7493; 0.2663 0.9892 0.2481; 0.2363 0.7593 0.0014; 0.2344 0.7599 0.5013; 0.2486 0.4824 0.7405; 0.2647 0.4888 0.2497; 0.2394 0.2656 0.9910; 0.2323 0.2550 0.4972", "O": "0.8696 0.8505 0.8761; 0.8868 0.8521 0.6254; 0.8696 0.8534 0.3762; 0.8826 0.8510 0.1253; 0.9311 0.5897 0.8180; 0.8162 0.5898 0.5708; 0.9330 0.5873 0.3164; 0.8149 0.5872 0.0691; 0.8677 0.3539 0.8751; 0.8787 0.3529 0.6250; 0.8691 0.3521 0.3758; 0.8830 0.3523 0.1243; 0.9359 0.0844 0.8178; 0.8172 0.0896 0.5678; 0.9357 0.0850 0.3124; 0.8156 0.0862 0.0672; 0.6221 0.8991 0.8785; 0.6175 0.8936 0.3710; 0.6327 0.8948 0.1258; 0.6670 0.6539 0.8257; 0.5653 0.6561 0.5741; 0.6832 0.6590 0.3211; 0.5646 0.6596 0.0710; 0.6203 0.3980 0.8789; 0.6290 0.3979 0.6289; 0.6189 0.3949 0.3762; 0.6344 0.3912 0.1297; 0.6840 0.1643 0.8169; 0.5600 0.1678 0.5627; 0.6865 0.1591 0.3210; 0.5652 0.1615 0.0690; 0.3747 0.8497 0.8738; 0.3794 0.8530 0.6228; 0.3689 0.8526 0.3748; 0.3828 0.8546 0.1238; 0.3220 0.5926 0.5786; 0.4324 0.5860 0.3188; 0.3218 0.5912 0.0713; 0.3756 0.3495 0.6202; 0.3684 0.3534 0.3752; 0.3835 0.3486 0.1290; 0.4320 0.0913 0.8186; 0.3142 0.0853 0.5666; 0.4339 0.0848 0.3124; 0.3139 0.0902 0.0651; 0.1210 0.8948 0.8746; 0.1330 0.8944 0.6255; 0.1187 0.8935 0.3744; 0.1328 0.8947 0.1256; 0.1956 0.6590 0.8216; 0.0694 0.6544 0.5740; 0.1841 0.6586 0.3227; 0.0671 0.6599 0.0683; 0.1092 0.3919 0.8702; 0.1260 0.3896 0.6191; 0.1169 0.3941 0.3707; 0.1357 0.3960 0.1202; 0.1878 0.1652 0.8123; 0.0634 0.1584 0.5665; 0.1854 0.1598 0.3178; 0.0663 0.1622 0.0634", "N": "0.6327 0.9003 0.6248; 0.3729 0.3898 0.8710"}}, "notes_on_the_results": {"doubts": ["In every method the tetragonal cell has distorted with the cell's own period, and only 29 to 64% of the Hf and Zr that could have eight bonds keep them. That can halve its permittivity.", "In every method the monoclinic cell lies 26 to 29% of the way from the pure phase to the tetragonal phase, so its permittivity can be far from an undistorted one's."]}, "run_times": ["one phase's search with PET-MAD, and its r²SCAN+rVV10 relaxations in our DFT code, 6 runs (95 atoms): 1,053 to 4,534 s each on 8 vCPUs (AMD EPYC).", "one phase's r²SCAN+rVV10 relaxations in our DFT code as a clamped film, with starts and steps from PET-MAD, 3 runs (95 atoms): 186 to 438 s each on 8 vCPUs (AMD EPYC, Intel Xeon).", "r²SCAN+rVV10 relaxations and responses to fields and strains, for 3 phases, in our DFT code (95 atoms): 6,011 s on 16 vCPUs (AMD EPYC 9755).", "the phases relaxed again in r²SCAN, in our DFT code, with steps from PET-MAD (95 atoms): 327 s on 8 vCPUs (AMD EPYC).", "r²SCAN relaxations and responses to fields and strains, for 3 phases, in our DFT code (95 atoms): 1,846 s on 16 vCPUs (AMD EPYC).", "the phases relaxed again in PBEsol, in our DFT code, with steps from PET-MAD (95 atoms): 166 s on 8 vCPUs (AMD EPYC).", "PBEsol relaxations and responses to fields and strains, for 3 phases, in our DFT code (95 atoms): 1,715 s on 16 vCPUs (AMD EPYC).", "the phases relaxed again in LDA, in our DFT code, with steps from PET-MAD (95 atoms): 193 s on 8 vCPUs (AMD EPYC).", "LDA relaxations and responses to fields and strains, for 3 phases, in our DFT code (95 atoms): 1,718 s on 16 vCPUs (AMD EPYC).", "HSE06 single points in our DFT code, with a search for lower electronic states (95 atoms): 30 s on one H100."]}